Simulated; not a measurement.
{"formula": "Sr2MnTe3", "space_group": "Pnma", "property": "magnetic ground state among collinear orders", "method": {"name": "r²SCAN+rVV10", "program": "dft", "known_error": "On insulators without a U in our tests, it told rightly whether a magnet has a net moment or is an antiferromagnet in 124 of 135, missed measured ordered moments by 0.4 μB on average, and gave an order to 9 of 22 that really have none. Its competing phases and elements may have used any of our builds. Put on one zero, their energies agreed within 0.13 meV per atom in nine of ten, but about one magnetic run in fifty ended in another state."}, "notes": ["The moments are spins alone, and a site's is that within a sphere whose radius is about 0.4 of its atom's shortest bond.", "The values with spin–orbit coupling rest on a further run, with no atom moved and the spins started along c. All the others leave it out.", "Without a U, the gap in r²SCAN+rVV10 of a compound with moments on an open d shell can be several times too narrow.", "With spin–orbit coupling a gap in r²SCAN+rVV10 is usually too narrow, so it needn't be nearer the real one than the gap without."], "caution": "Some of these results are doubtful; see the notes after them.", "structure": {"cell": {"a": 9.435, "b": 4.551, "c": 18.402}, "sites": [["Sr", "4c", 0.0753, 0.25, 0.2139], ["Sr", "4c", 0.2464, 0.25, 0.9619], ["Mn", "4c", 0.128, 0.25, 0.6361], ["Te", "4c", 0.0115, 0.25, 0.4019], ["Te", "4c", 0.191, 0.25, 0.7788], ["Te", "4c", 0.3839, 0.25, 0.5719]], "relaxed_in": "r²SCAN+rVV10", "starting_structure": "a calculated one from the Alexandria database"}, "values": {"magnetic_order": "antiferromagnetic", "kind_of_order_is_decided_in_this_method": true, "net_moment_μB_per_formula_unit": 0.0, "site_moments_μB": {"Mn": [4.26, -4.26]}, "with_spin_orbit": {"sizes_of_spin_moments_μB": {"Mn": 4.26}}, "without_it_on_the_same_k_points": {"sizes_of_spin_moments_μB": {"Mn": 4.26}}, "list_of_orders": [{"order": "the ground state's order (spins opposed in all of the Mn–Mn pairs at 4.56 Å, half at 6.02 Å and none at 6.31 Å)", "energy_meV_per_magnetic_atom": -44}, {"order": "spins opposed in all of the Mn–Mn pairs at 4.56 Å, half at 6.02 Å and half at 6.31 Å", "energy_meV_per_magnetic_atom": -43}, {"order": "spins opposed in all of the Mn–Mn pairs at 4.56 Å, half at 6.02 Å and all at 6.31 Å", "energy_meV_per_magnetic_atom": -42}, {"order": "spins opposed in none of the Mn–Mn pairs at 4.56 Å, all at 6.02 Å and all at 6.31 Å", "energy_meV_per_magnetic_atom": -13.7}, {"order": "parallel spins", "energy_meV_per_magnetic_atom": 0}]}, "ground_state": {"method": "r²SCAN+rVV10", "program": "dft", "energy_above_hull_meV_per_atom": 41}, "notes_on_the_results": {"notes": ["By their coarse meshes of k-points, the list's energies can be several meV off.", "Spins are opposed in all of the Mn–Mn pairs at 4.55 Å and in half at 6.01 Å. The spins form (010) layers 2.3 Å apart, two up and two down.", "This is the lowest state found from ten collinear starts. The list's distances and energies, per Mn, are from rougher runs with fewer k-points, on the structure relaxed from parallel spins. With the two compared states relaxed and with the full k-points, this state lies 46 meV per Mn below parallel spins. The list leaves out further states, from −9.3 up.", "The ground state's band edges weren't searched for again with spin–orbit coupling, so its gap with that may be too wide."]}}